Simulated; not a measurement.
{"formula": "Ba2Rh4InSb3", "space_group": "P-4m2", "property": "relaxed structure and formation energy", "method": {"name": "r²SCAN", "program": "dft", "known_error": "On compounds other than oxides and halides in our tests, it missed measured formation enthalpies by 0.06 eV per atom and volumes by 1.6% on average. Its competing phases and elements may have used any of our builds. Put on one zero, their energies agreed within 0.13 meV per atom in nine of ten, but about one magnetic run in fifty ended in another state."}, "notes": ["A learned potential took the relaxation's first steps, and DFT finished it. No distortion of lower symmetry was looked for, except any that an order of spins or orbitals brings, so the crystal may be unstable against one.", "The values with spin–orbit coupling rest on a further run, with no atom moved and the spins started along c. All the others leave it out.", "The hull is built from a list of measured and predicted phases of these elements, in the same method. Most of those were relaxed by a learned potential and then loosely by DFT, which in a few left the potential's cell as it was.", "In our tests the cohesive energies of 22 transition metals missed by 0.4 eV per atom on average, and a compound carries its elements' errors in proportion.", "The states at the Fermi level are averaged over about 0.1 eV.", "A label such as Rh1 counts that element's sites, in the structure's order.", "Our list of phases has no other structure of this formula, so none was compared.", "The magnetic orders were compared without spin–orbit coupling, which is strong on Rh, and can change which is lowest."], "caution": "Some of these results are doubtful; see the notes after them.", "values": {"formation_energy_eV_per_atom": -0.737, "energy_above_hull_meV_per_atom": 53, "cohesive_energy_eV_per_atom": 4.32, "band_gap_eV": 0.0, "states_at_fermi_level_per_eV_per_atom": 0.65, "unenhanced_sommerfeld_coefficient_mJ_per_K2_per_mol_of_atoms": 1.52, "density_g_per_cm3": 8.37, "volume_Å3_per_atom": 23.15, "magnetic_order": "antiferromagnetic", "kind_of_order_is_decided_in_this_method": false, "net_moment_μB_per_formula_unit": 0.0, "formation_energy_with_spin_orbit_eV_per_atom": -0.734, "band_gap_with_spin_orbit_eV": 0.0, "states_at_fermi_level_with_spin_orbit_per_eV_per_atom": 0.66, "dimensions_of_bonding": 3, "is_polar": false, "nearest_neighbours_Å": {"Rh–Sb": 2.67, "Rh–In": 2.7, "Ba–Rh": 3.54}, "neighbours": {"Ba": "8 Rh at 3.54 Å, 6 Sb (4 at 3.54 and 2 at 3.57 Å) and 2 In at 3.57 Å [1 more Sb at 4.00 Å]", "Rh1 and Rh2": "4 Sb at 2.68 Å, 4 Rh at 3.28 Å and 4 Ba at 3.54 Å", "Rh3": "3 Sb (1 at 2.67 and 2 at 2.70 Å), 2 In at 2.70 Å and 4 Ba at 3.54 Å", "In": "4 Rh at 2.70 Å, 4 Sb at 3.28 Å and 4 Ba at 3.57 Å [distorted cuboctahedron]", "Sb1": "4 Rh at 2.70 Å, 4 In at 3.28 Å and 4 Ba at 3.57 Å [distorted cuboctahedron]", "Sb2": "5 Rh (1 at 2.67 and 4 at 2.68 Å) and 4 Ba at 3.54 Å [1 more Ba at 4.00 Å]"}, "lowest_mixture_of_other_formulas": [{"formula": "BaRh2Sb2", "space_group": "C2/c", "share_of_atoms": 0.5, "formation_energy_eV_per_atom": -0.821, "structure_is_from": "our own calculations"}, {"formula": "BaRhSb", "space_group": "P2_1/c", "share_of_atoms": 0.3, "formation_energy_eV_per_atom": -0.921, "structure_is_by_analogy": true}, {"formula": "RhIn", "space_group": "Pm-3m", "share_of_atoms": 0.2, "formation_energy_eV_per_atom": -0.515, "structure_is_from": "the Materials Project"}], "energy_above_that_mixture_meV_per_atom": 53}, "structure": {"cell": {"a": 4.639, "c": 10.754}, "sites": [["Ba", "2g", 0, 0.5, 0.2481], ["Rh", "1a", 0, 0, 0], ["Rh", "1b", 0.5, 0.5, 0], ["Rh", "2g", 0, 0.5, 0.6276], ["In", "1c", 0.5, 0.5, 0.5], ["Sb", "1d", 0, 0, 0.5], ["Sb", "2g", 0, 0.5, 0.8758]], "relaxed_in": "r²SCAN", "before_relaxation": {"source": "a calculated one from the Alexandria database", "space_group": "P-4m2", "cell": {"a": 4.694, "c": 10.727}, "sites": [["Ba", "2g", 0, 0.5, 0.2471], ["Rh", "1a", 0, 0, 0], ["Rh", "1b", 0.5, 0.5, 0], ["Rh", "2g", 0, 0.5, 0.6276], ["In", "1c", 0.5, 0.5, 0.5], ["Sb", "1d", 0, 0, 0.5], ["Sb", "2g", 0, 0.5, 0.8773]]}}, "notes_on_the_results": {"notes": ["The formation energy is relative to bcc Ba, fcc Rh, tetragonal In and rhombohedral Sb.", "The magnetic order is undecided, since the lowest states are too close to rank with confidence. DFT often gives a metal weak moments that the real one lacks, so this one's may not be real."]}, "run_times": {"relaxation_and_ground_state": ["The learned potential PET-MAD, first guess at the structure, which DFT may not use (10 atoms): 18 s on 4 vCPUs (AMD EPYC).", "r²SCAN single point, 3 runs (10 atoms): from 14 s (144 k-points, light settings) to 24 s (144 k-points, spin-polarised, light settings) on 4 vCPUs (AMD EPYC), summing to 57 s.", "r²SCAN single point, 8 runs (spin-polarised): from 21 s (20 atoms, 72 k-points, light settings) to 97 s (40 atoms, 128 k-points) on 16 vCPUs (AMD EPYC), summing to 5.7 min.", "r²SCAN relaxation (10 atoms, 192 k-points, spin-polarised, 6 steps): 28 s on 16 vCPUs (AMD EPYC).", "r²SCAN single point (10 atoms, 144 k-points, spin-polarised, light settings): 1.9 min on 4 vCPUs (AMD EPYC).", "r²SCAN single point, 4 runs (20 atoms, 72 k-points, spin-polarised, light settings): 72 s to 3.6 min each on 16 vCPUs (AMD EPYC), summing to 8.0 min.", "r²SCAN single point with band energies (20 atoms, 256 k-points, bands at 75 k-points, spin-polarised): 90 s on 16 vCPUs (AMD EPYC).", "r²SCAN single point with density of states (20 atoms, 50 k-points, 400-point k-mesh for the density of states, spin-polarised): 55 s on 16 vCPUs (AMD EPYC).", "r²SCAN+SOC single point with density of states (20 atoms, 50 k-points, 400-point k-mesh for the density of states): 1.8 min on 16 vCPUs (AMD EPYC).", "Together these used 5.1 vCPU-hours."]}}